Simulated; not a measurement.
{"formula": "ZrCr5P3", "space_group": "P2_1/m", "property": "relaxed structure and formation energy", "method": {"name": "r²SCAN", "program": "dft", "known_error": "On magnetic metals in our tests, it missed measured formation enthalpies by 0.08 eV per atom and volumes by 2% on average. Its competing phases and elements may have used any of our builds. Put on one zero, their energies agreed within 0.13 meV per atom in nine of ten, but about one magnetic run in fifty ended in another state."}, "notes": ["A learned potential took the relaxation's first steps, and DFT finished it. No distortion of lower symmetry was looked for, except any that an order of spins or orbitals brings, so the crystal may be unstable against one.", "The hull is built from a list of measured and predicted phases of these elements, in the same method. Most of those were relaxed by a learned potential and then loosely by DFT, which in a few left the potential's cell as it was.", "In our tests the cohesive energies of 22 transition metals missed by 0.4 eV per atom on average, and a compound carries its elements' errors in proportion.", "The states at the Fermi level are averaged over about 0.1 eV.", "A label such as Cr1 counts that element's sites, in the structure's order.", "Our list of phases has no other structure of this formula, so none was compared.", "r²SCAN puts the magnetic metals Cr, Fe and Co too low in energy beside many of their compounds, so one that has been made can seem unstable, most of all where that element is among its competing phases. In our tests, the formation energies of CoSb, Co₂P, Zr₂Co, HfCo₂, FeGe, FeSi and Cr₃Si lay about 0.1 to 0.2 eV per atom above measured ones, but those of Pt's alloys with Cr or Fe (CrPt₃, FePt, FePt₃ and Fe₃Pt) lay about as far below.", "r²SCAN can give a metal moments that are too large, or that the real one lacks, and can choose the wrong order.", "r²SCAN's large moments on Cr made several metals' volumes over 5% too large in our tests."], "values": {"formation_energy_eV_per_atom": -0.611, "energy_above_hull_meV_per_atom": 6, "cohesive_energy_eV_per_atom": 4.31, "band_gap_eV": 0.0, "states_at_fermi_level_per_eV_per_atom": 0.42, "unenhanced_sommerfeld_coefficient_mJ_per_K2_per_mol_of_atoms": 1.0, "density_g_per_cm3": 6.16, "volume_Å3_per_atom": 13.31, "magnetic_order": "antiferromagnetic", "kind_of_order_is_decided_in_this_method": true, "net_moment_μB_per_formula_unit": 0.0, "dimensions_of_bonding": 3, "is_polar": false, "nearest_neighbours_Å": {"Cr–P": 2.29, "Zr–P": 2.77}, "neighbours": {"Zr": "6 P (4 at 2.77 and 2 at 2.81 Å), 12 Cr at 3.06 to 3.58 Å and 2 Zr at 3.63 Å [ZrP₆ trigonal prism]", "Cr1": "4 P (1 at 2.29, 2 at 2.31 and 1 at 2.33 Å), 5 Cr (1 at 2.66, 2 at 2.68 and 2 at 2.81 Å) and 3 Zr (2 at 3.10 and 1 at 3.19 Å) [CrP₄ tetrahedron, angles 104 to 115°]", "Cr2": "4 P (1 at 2.36, 1 at 2.37 and 2 at 2.40 Å), 7 Cr at 2.47 to 2.82 Å and 1 Zr at 3.06 Å [CrP₄ tetrahedron, angles 93 to 119°]", "Cr3 and Cr5": "4 P at 2.36 to 2.43 Å, 5 Cr at 2.47 to 2.90 Å and 3 Zr at 3.12 to 3.26 Å [CrP₄ tetrahedron, angles 97 to 119°]", "Cr4": "5 P (1 at 2.49, 2 at 2.54 and 2 at 2.57 Å) and 8 Cr at 2.73 to 2.90 Å", "P1 and P2": "7 Cr at 2.29 to 2.57 Å and 2 Zr at 2.77 Å", "P3": "7 Cr at 2.31 to 2.49 Å and 2 Zr at 2.81 Å"}, "lowest_mixture_of_other_formulas": [{"formula": "Cr2P", "space_group": "P-62m", "share_of_atoms": 0.667, "formation_energy_eV_per_atom": -0.406, "structure_is_from": "the Materials Project"}, {"formula": "ZrP", "space_group": "P6_3/mmc", "share_of_atoms": 0.222, "formation_energy_eV_per_atom": -1.557, "structure_is_from": "the Materials Project"}, {"formula": "Cr", "share_of_atoms": 0.111}], "energy_above_that_mixture_meV_per_atom": 6}, "measured": ["Measured at 293 K: a = 6.983 Å, b = 3.638 Å, c = 9.465 Å and β = 100.55° (Zeitschrift für Kristallographie - New Crystal Structures 215, 469, 2000; COD 8101391). The relaxed volume is 1.4% larger. In the measured cell, the relaxed fractional coordinates put every atom within 0.10 Å of its measured place.", "Measured: volume 13.13 Å³/atom (293 K, diffraction)."], "structure": {"cell": {"a": 7.07, "b": 3.633, "c": 9.468, "beta": 99.87}, "sites": [["Zr", "2e", 0.1941, 0.25, 0.2789], ["Cr", "2e", 0.088, 0.25, 0.5928], ["Cr", "2e", 0.3723, 0.25, 0.0057], ["Cr", "2e", 0.4598, 0.25, 0.5778], ["Cr", "2e", 0.6828, 0.25, 0.2258], ["Cr", "2e", 0.8633, 0.25, 0.9932], ["P", "2e", 0.087, 0.25, 0.8344], ["P", "2e", 0.5699, 0.25, 0.8275], ["P", "2e", 0.7632, 0.25, 0.492]], "relaxed_in": "r²SCAN", "before_relaxation": {"source": "a measured one from the Crystallography Open Database", "space_group": "P2_1/m", "cell": {"a": 6.983, "b": 3.638, "c": 9.465, "beta": 100.55}, "sites": [["Zr", "2e", 0.1921, 0.25, 0.2788], ["Cr", "2e", 0.0835, 0.25, 0.5843], ["Cr", "2e", 0.3786, 0.25, 0.0077], ["Cr", "2e", 0.4584, 0.25, 0.5805], ["Cr", "2e", 0.6842, 0.25, 0.2254], ["Cr", "2e", 0.8714, 0.25, 0.9942], ["P", "2e", 0.093, 0.25, 0.8315], ["P", "2e", 0.5708, 0.25, 0.8259], ["P", "2e", 0.7499, 0.25, 0.4914]]}}, "notes_on_the_results": {"notes": ["Through its 6 P, Zr shares faces with 2 Zr, edges with 12 Cr, and corners with 18 Cr. Through their 4 P, Cr1, Cr3 and Cr5 each share edges with 3 Zr and 5 Cr, and corners with 2 Zr and 14 Cr (Cr–P–Cr 95 to 144°). Through its 4 P, Cr2 shares edges with 1 Zr and 7 Cr, and corners with 6 Zr and 10 Cr (Cr–P–Cr 95 to 135°). Through its 5 P, Cr4 shares edges with 2 Zr and 10 Cr, and corners with 6 Zr and 10 Cr (Cr–P–Cr 106 to 135°).", "The formation energy is relative to ω-Zr (lower in r²SCAN than its usual form), antiferromagnetic bcc Cr and black P (measured enthalpies usually start from red P or else from white P, which lies higher)."]}, "run_times": {"relaxation_and_ground_state": ["r²SCAN single point (18 atoms, 48 k-points, spin-polarised): 29 s on 4 vCPUs (AMD EPYC).", "r²SCAN single point, 69 runs: from 8 s (18 atoms, 192 k-points, light settings) to 78 s (36 atoms, 196 k-points, spin-polarised) on 16 vCPUs (AMD EPYC), summing to 35 min.", "r²SCAN relaxation, 10 runs (spin-polarised): from 48 s (18 atoms, 168 k-points, 7 steps) to 1.8 min (36 atoms, 84 k-points, 8 steps) on 16 vCPUs (AMD EPYC), summing to 12 min.", "r²SCAN single point, 23 runs (18 atoms, spin-polarised, light settings): from 45 s (192 k-points) to 6.9 min (168 k-points) on 16 vCPUs (AMD EPYC), summing to 94 min.", "r²SCAN single point with band energies (36 atoms, 196 k-points, bands at 152 k-points, spin-polarised): 2.6 min on 16 vCPUs (AMD EPYC).", "Together these used 38 vCPU-hours."]}}